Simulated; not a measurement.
{"formula": "Ti2Si", "space_group": "P6_3/mmc", "property": "optical response and colour of a metal", "method": {"name": "r²SCAN", "program": "dft", "known_error": "In our tests on 21 metals, its reflectance near 633 nm missed the measured one by 4 percentage points in the median, but by 19 to 28 in copper, TiN and AuAl₂, and in an earlier test by 38 in VN."}, "notes": ["The spectrum is that of independent particles, without local fields or spin–orbit coupling. The free electrons' damping isn't calculated, but taken as 0.1 eV. The transitions between bands are smeared by 0.1 eV, and their lifetimes, which would smooth peaks and dips, are left out.", "A reflectance is a flat surface's at normal incidence, and the colour is that of its mirror reflection in daylight. They and ε are means over polarisations. The film is free-standing and has that mean ε, and the sunlight is AM1.5G. The sphere is far smaller than the wavelength, and a value for a range is a mean over photon energy. The dip is the lowest clear local minimum from 390 to 750 nm, and its place is only rough.", "These are the figures of the magnetic order that is given, and can change much with that order. The plasma energy and colour can be far off if the moments are false."], "caution": "Some of these results are doubtful; see the notes after them.", "structure": {"cell": {"a": 4.424, "c": 5.297}, "sites": [["Ti", "2a", 0, 0, 0], ["Ti", "2c", "1/3", "2/3", 0.25], ["Si", "2d", "1/3", "2/3", 0.75]], "relaxed_in": "r²SCAN", "starting_structure": "a calculated one from the Alexandria database"}, "values": {"unscreened_plasma_energy_of_free_electrons_eV": null, "polarisation_of_plasmon_and_onset": "none, as they are those of the mean ε", "lowest_plasmon_eV": null, "interband_onset_eV": null, "reflectance_percent": {"450 nm": 51, "550 nm": 54, "633 nm": 54, "650 nm": 55}, "permittivity_at_633_nm": {"ε1": 0.41, "ε2": 22}, "dip_in_reflectance": {"wavelength_nm": 400, "reflectance_percent": 45}, "interband_ε2": {"0.5 eV": 83, "0.75 eV": 57, "1 eV": 44, "1.25 eV": 34, "1.5 eV": 28, "2 eV": 21, "3 eV": 14, "5 eV": 12}, "colour_CIELAB": {"L*": 78, "a*": -2, "b*": 2, "C*": 3}, "sunlight_absorbed_by_an_opaque_piece_percent": 43, "daylight_through_a_10_nm_film_percent": 21, "width_of_hyperbolic_range_eV": 0.0, "absorption_of_a_small_sphere_in_water_um2_per_um3": {"400 to 700 nm": 14, "700 to 1350 nm": 4.5}, "mean_interband_ε2_from_800_to_2500_nm": 47}, "ground_state": {"method": "r²SCAN", "program": "dft", "energy_above_hull_meV_per_atom": 57, "magnetic_order": "antiferromagnetic", "kind_of_order_is_decided_in_this_method": false}, "notes_on_the_results": {"notes": ["In this method it is a semimetal, whose few free carriers depend on how the Fermi level is smeared. Their plasma energy comes out about 1.0 eV (0.9 across c and 1.2 along c), which is too rough to count as a value, and the plasmon gets none either.", "Up to 8 eV, the mean ε₂ of the transitions between bands has a local peak of 12 at 5.0 eV. It is already over 1 at 0.3 eV, the lowest energy that is looked at, so no onset is given.", "At 633 nm, by axis, ε is −2.1 + 26i across c and 5.4 + 14i along c. Depending on the polarisation, it reflects 59% across c and 43% along c, a contrast of 16 points.", "The absorption of a small sphere of it in water has no strong, clear peak between 0.5 and 5 eV, but rises to 40 μm² per μm³ by 5 eV. The sphere's plasmon needs ε₁ near −3.5 and a small ε₂.", "From 0.47 eV to 1.74 eV, ε₁ is negative for one polarisation and positive for another, and that is the widest of several such stretches. But to count as hyperbolic it has to be larger in size than ε₂ in both, and no such range is 0.05 eV wide. Within that stretch it comes nearest at 0.88 eV, where ε is 18 + 50i across c and −14 + 49i along c.", "The remaining notes are on the crystal's structure and ground state.", "The crystal lies 57 meV per atom above another structure of this formula, one built by analogy with a form of Hf₂Si, in space group I4/mcm.", "The magnetic order is undecided, since the lowest states are too close to rank with confidence. Only some starts reach its moments, and DFT often gives such a metal moments that the real one lacks, so this one's may not be real."]}, "run_times": {"this_property": ["r²SCAN single point with independent-particle optics (12 atoms, 605 k-points, 151 bands, k·p interpolation between the k-points, spin-polarised): 62 s on 16 vCPUs (AMD EPYC)."]}}